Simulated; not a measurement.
{"formula": "Sr3Ga2O6", "space_group": "I4/mmm", "property": "point defect", "of": {"defect": "Sr vacancy", "site": ["Sr", "4e", 0, 0, 0.1816]}, "method": {"name": "HSE06 supercell at one k-point, with the atoms held where r²SCAN left them after a search in PBEsol, and corrected for its size", "program": "VASP 6.6.1, with our DFT code for the band gap and the permittivities, and pydefect 0.10.1 for the correction", "known_error": "This sort of defect wasn't checked systematically, but donors' levels deeper than 0.1 eV were 0.3 eV from measured ones on average, and anion vacancies' 0.5 eV; it binds localised holes less deeply than our study in r²SCAN, by up to 2 eV in the widest gaps."}, "notes": ["Only the nearest neighbours are listed, so longer bonds may be left out.", "The remaining notes are on the crystal's structure and ground state.", "The gap in r²SCAN is typically 20 to 30% too narrow, by our tests."], "caution": "Some of these results are doubtful; see the notes after them.", "structure": {"cell": {"a": 3.851, "c": 20.169}, "sites": [["Sr", "2a", 0, 0, 0], ["Sr", "4e", 0, 0, 0.1816], ["Ga", "4e", 0, 0, 0.3962], ["O", "4e", 0, 0, 0.3037], ["O", "8g", 0, 0.5, 0.0845]], "relaxed_in": "r²SCAN", "starting_structure": "a calculated one from the Open Quantum Materials Database"}, "values": {"host_band_gap_eV": 2.85, "stable_charges": null, "transition_levels": [{"charges": "+2/0", "above_valence_band_eV": null, "below_conduction_band_eV": null}, {"charges": "0/-2", "above_valence_band_eV": null, "below_conduction_band_eV": null}]}, "ground_state": {"method": "r²SCAN", "program": "our DFT code", "energy_above_hull_meV_per_atom": 16, "magnetic_order": "none"}, "notes_on_the_results": {"notes": ["Charges from +2 to −2 were calculated, in a supercell of 99 atoms whose images lie 11.6 Å apart. There, at one mean-value k-point, away from Γ, VASP relaxed 30 defect structures with PBEsol, and then, with r²SCAN, the best at each charge that the defect held. A relaxation stops, often at its first step in the second functional, once it is predicted to gain under 4 meV more in the first or 8 meV in the second, and that gain is counted. One that runs out of steps may have up to 50 meV left. The size correction (after Kumagai and Oba) uses a static permittivity of 11.2 to 17.3 by axis. Of two sites it is on the one that is lowest at a charge of −2, by 0.77 eV in PBEsol. Its other charges were started only there, and on another site its levels may differ.", "VASP then ran HSE06 on four of the defect's structures and on the perfect cell, with the atoms held. Those are the states that were stable in r²SCAN or might become so, and the hybrid hasn't tested any other charge. The valence-band top is the perfect cell's highest level, moved by r²SCAN's step from its k-point to the true top, and the gap of 2.8 eV is HSE06's by our DFT code.", "As the Fermi level rises through the gap, the defect's charge seems to go from +2 to 0, then −2. (+2/0) isn't settled, and came out 0.09 eV above the valence-band top and 2.76 eV below the conduction-band bottom. It takes more than one electron at once, and there the charge +1 lies at most 0.09 eV higher (which is what a free hole adds to the charge of 0), so the size of any negative U isn't known. (0/−2) isn't settled: at a charge of −1, the study in r²SCAN, with self-interaction taken out, traps its hole, and the hybrid binds it less than that study does, and by under 0.6 eV if at all, on a structure from that study. Whatever that state's energy, the charges 0 and −2 cross 0.54 eV above the valence-band top and 2.31 eV below the conduction-band bottom. The charge of 0 may not be stable at all, since the state at a charge of −1 may lie lower.", "Counting from the valence-band top, the study from r²SCAN's energies, in the same gap, has (0/−1) not settled; (−1/−2) at 0.82 eV. That study's energy at a charge of −1 isn't plain r²SCAN's, whose self-interaction tends to spread a carrier. The trapped hole's energy is taken from its orbital, as calculated in the same structure without that carrier.", "At a charge of −2, its 9 nearest O (at first 2.46 to 2.75 Å away) move about 0.15 Å outwards. At a charge of 0, its 9 nearest O (at first 2.46 to 2.75 Å away) move by up to 0.4 Å outwards and 0.2 Å inwards, and two O have formed a bond of 1.58 Å. At a charge of +2, one O atom nearby moves 1.5 Å, and then has 1 O at 1.49 Å, while one other O atom moves 1.5 Å, and 4 atoms have between them formed 2 O–O bonds of 1.49 Å.", "At a charge of +2, HSE06 leaves a force of 0.9 eV/Å, net of any in the perfect cell, on an atom, so that state might gain up to some tenths of an eV by relaxing. With self-interaction taken out, the study in r²SCAN traps a hole 0.82 eV from the valence-band top, at a charge of −1. Methods can differ by half an eV or more on such a carrier, even on one structure.", "At a charge of 0 or above, the vacancy's holes can bond the anions around it in many ways. So further starting structures brought those anions together, or moved one towards the empty site. The most promising new structures, if any, were also relaxed in r²SCAN, and count where it finds them clearly lower. A still lower one isn't ruled out. That near the valence-band top, and at so high a charge, (+2/0) may not lie in the gap at all, given the error of the correction for the cell's size.", "These further numbers aren't settled. A state at a charge of −1 isn't counted, since a carrier is bound less than in r²SCAN with its self-interaction taken out. If it is counted, then by HSE06's own states, at +2, 0, −1 and −2, the metastable (−1/−2) lies 0.44 eV above the valence-band top.", "HSE06 often makes so wide a gap too narrow, by a few tenths of an eV or, in the widest, by over 2 eV, so levels may lie further from one edge or both than is given, and one just inside the true gap may be missed."]}, "run_times": {"this_property": ["Our DFT code, r²SCAN single point (11 atoms, 72 k-points): 7 s on 4 vCPUs (AMD EPYC).", "Our DFT code, HSE06 single point with band energies (11 atoms, 72 k-points, bands at 1 k-point): 27 s on 16 vCPUs (AMD EPYC).", "Our DFT code, r²SCAN single point with band energies (11 atoms, 144 k-points, bands at 4 k-points): 6 s on 4 vCPUs (AMD EPYC).", "Our DFT code, r²SCAN DFPT Γ-point phonons, permittivity and Born charges with their ground state (11 atoms, 100 k-points, further k-points of its own for the field's response): 22 s on 16 vCPUs (AMD EPYC).", "pydefect, finite-size charge corrections, 32 runs: 2 to 4 s each on 4 vCPUs, summing to 72 s.", "Its runs, timed or not, include those on the perfect crystal, and the semilocal search for the defect's structures."]}}